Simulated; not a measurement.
{"formula": "ZnSnAsP", "space_group": "I2_12_12_1", "property": "surface energy and band edges", "of": {"face": "(1 0 1)", "terminations": ["P, with Zn at 0.69 Å beneath it as cut", "Zn, with As at 0.45 Å beneath it as cut"]}, "method": {"name": "r²SCAN on a slab, with HSE06 for the band edges that are marked so", "program": "dft", "known_error": "We haven't tested such a face's values against measurement."}, "notes": ["The surface stress is rough: in our test on one face of a metal, it went from 0.8 to 1.9 N/m with the mesh and the thickness.", "The cut breaks 5.4 Zn–As (2.46 Å), 2.7 Sn–P (2.54 Å) and 2.7 Zn–P (2.38 Å) bonds per nm², for the two new faces together.", "The slab's two sides differ, so its energy and stress are their means, and any pair of numbers is in the order of the terminations.", "The slab is bare and stoichiometric. A learned potential (PET-OMat) chose its cut and starting positions, from which r²SCAN relaxed it, with its middle held. A reconstruction may have been missed.", "The values leave out spin–orbit coupling."], "caution": "Some of these results are doubtful; see the notes after them.", "values": {"mean_surface_energy_J_per_m2": 0.89, "ionisation_energy_eV": null, "electron_affinity_eV": null, "mean_tensile_surface_stress_averaged_over_directions_N_per_m": 0.8, "outer_atoms_move_out_from_slab_middle_A": [{"P": -0.09}, {"Zn": -0.85}]}, "structure": {"cell": {"a": 5.737, "b": 5.766, "c": 11.557}, "sites": [["Zn", "4c", 0, 0.25, 0.1164], ["Sn", "4c", 0, 0.25, 0.6236], ["As", "4a", 0.779, 0, 0.25], ["P", "4b", 0.25, 0.0169, 0]], "relaxed_in": "r²SCAN", "starting_structure": "a calculated one, made by putting other elements into a structure from the Materials Project or the Crystallography Open Database and relaxing it with the learned potential PET-OMat", "slab": {"atoms": 32, "thickness_A": 20.6, "surface_cell": {"a": 5.77, "b": 7.07, "gamma": 114.1}}}, "ground_state": {"method": "r²SCAN", "program": "dft", "energy_above_hull_meV_per_atom": 5, "magnetic_order": "none"}, "notes_on_the_results": {"notes": ["Once relaxed, the slab seems to have an electric field inside, which tilts its levels from one face to the other. So its levels are unreliable, and aren't given as values.", "Relaxing forms new As–P bonds of 2.44 Å.", "The slab has no gap, because its faces have states of their own or charge passes between them. Moments or a larger reconstruction could open a gap and lower the energy.", "Another cut of this face gives 0.78 J/m², as the mean of its two sides.", "The remaining notes are on the crystal's structure and ground state.", "At its size, the gap in r²SCAN is typically 20 to 40% too narrow, by our tests, and can be under half the real one."]}, "run_times": {"this_property": ["The learned potential PET-OMat, first guess at the structure, which DFT may not use (8 atoms): 8 s on 4 vCPUs (Intel Xeon).", "The learned potential PET-OMat, screening and relaxations of candidate slabs, 4 runs (at most 128 atoms): from 44 s (1 face) to 5.2 min (14 faces) on 16 vCPUs, summing to 8.6 min.", "r²SCAN single point, 34 runs: from 14 s (24 atoms, 12 k-points, cell with vacuum) to 8.8 min (112 atoms, 24 k-points, cell with vacuum) on 16 vCPUs (AMD EPYC), summing to 57 min.", "r²SCAN single point, 7 runs: from 19 s (8 atoms, 140 k-points) to 91 s (16 atoms, 84 k-points) on 4 vCPUs (AMD EPYC), summing to 5.0 min.", "r²SCAN relaxation in a fixed cell, 11 runs (cell with vacuum): from 38 s (24 atoms, 16 k-points, 6 steps) to 2.6 min (64 atoms, 12 k-points, 8 steps) on 16 vCPUs (AMD EPYC), summing to 19 min.", "r²SCAN single point with band energies, 4 runs (64 atoms, cell with vacuum): from 1.9 min to 2.4 min (both of those: 12 k-points, bands at 17 k-points) on 16 vCPUs (AMD EPYC), summing to 8.6 min.", "r²SCAN single point with band energies, 2 runs (8 atoms, bands at 1 k-point): 9 s (75 k-points) and 10 s (5×5×5 k-mesh) on 4 vCPUs (AMD EPYC).", "HSE06 single point with band energies (8 atoms, 75 k-points, bands at 1 k-point): 19 s on 16 vCPUs (AMD EPYC).", "HSE06 single point, 4 runs (cell with vacuum): from 11 min (24 atoms, 12 k-points) to 76 min (48 atoms, 6 k-points) on 16 vCPUs (AMD EPYC), summing to 3.2 h.", "HSE06 single point (48 atoms, 6 k-points, cell with vacuum): 31 min on 32 vCPUs (AMD EPYC).", "Together these used 92 vCPU-hours.", "These runs were for 8 cuts of its faces together."]}}